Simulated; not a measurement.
{"formula": "Sr2LaIrO6", "space_group": "C2/m", "property": "effective masses", "method": {"name": "r²SCAN without spin–orbit coupling or phonons, as the bare bands' conductivity masses, averaged over each edge's carriers at 300 K", "program": "The DFT code and BoltzTraP2 26.3.1"}, "notes": ["A carrier's mass is the harmonic mean over directions.", "The distance to the next band is the least at one k-point, among the states within 0.1 eV of the edge.", "Spin–orbit coupling on its heavy atoms can change the masses markedly.", "The moments are held in their order, which a real crystal may have lost at 300 K. Another order, even of nearly the same energy, can halve or double a heavy mass.", "The remaining notes are on the crystal's structure and ground state.", "The ground state's two gaps alone don't show whether spin–orbit coupling has inverted the bands.", "The magnetic orders were compared without spin–orbit coupling, which is strong on Ir, and can change which is lowest.", "r²SCAN can choose the wrong magnetic order, or give one to a crystal that really has none."], "caution": "Some of these results are doubtful; see the notes after them.", "values": {"electron_mass_mₑ": 5.6, "electron_masses_by_direction_mₑ": {"along b": 4.0, "at 3° from a": 6.7, "at 3° from the normal to the ab plane": 7.1}, "electron_density_of_states_mass_mₑ": 3.9, "effective_density_of_conduction_states_at_300_K_per_cm3": 1.9e+20, "distance_to_the_next_conduction_band_of_its_spin_eV": 0.04, "hole_mass_mₑ": 2.9, "hole_masses_by_direction_mₑ": {"along b": 1.6, "at 3° from c": 2.8, "at 3° from the normal to the bc plane": 34}, "hole_density_of_states_mass_mₑ": 3.5, "effective_density_of_valence_states_at_300_K_per_cm3": 1.7e+20, "distance_to_the_next_valence_band_of_its_spin_eV": 0.34}, "structure": {"cell": {"a": 10.065, "b": 5.94, "c": 6.009, "beta": 124.29}, "sites": [["Sr", "4i", 0.2428, 0, 0.7204], ["La", "2a", 0, 0, 0], ["Ir", "2d", 0, 0.5, 0.5], ["O", "4i", 0.2826, 0, 0.1847], ["O", "8j", 0.0573, 0.265, 0.3303]], "relaxed_in": "r²SCAN", "starting_structure": "a guess, made by putting other elements into a structure that a learned potential had relaxed, and scaling its cell"}, "ground_state": {"method": "r²SCAN", "program": "dft", "energy_above_hull_meV_per_atom": 41, "magnetic_order": "antiferromagnetic"}, "notes_on_the_results": {"notes": ["HSE06 puts a band edge in another valley, so the masses may differ from these.", "The gap of these bands, 0.19 eV, is well under HSE06's, 1.44, but HSE06 can overstate the gaps of such compounds, so either may be the nearer.", "The real crystal may be a metal, without these band edges.", "The magnetic cell is twice as large as the crystal's primitive cell. That folds the bands, so the next band can be the same one, brought from another wavevector.", "The remaining notes are on the crystal's structure and ground state.", "Another structure of this formula, one built by analogy with a form of Sr₂CeIrO₆, in space group P2_1/c, lies 7 meV per atom below the crystal.", "Without a U, the gap in r²SCAN of a compound with moments on an open d shell can be several times too narrow.", "By the formula's charges, its Ir has four 5d electrons, and in an octahedron spin–orbit coupling usually leaves such an ion with no moment (J = 0). So the real crystal may well have no moments on Ir, and no order of them. In our tests K₂OsBr₆ and Ba₂YIrO₆ kept their moments even with the coupling, though both are really non-magnetic (Warzanowski et al., doi:10.1103/PhysRevB.108.125120, 2023; and Hammerath et al., arXiv:1707.06027, 2017)."], "on_the_method": {"known_error": "We have no test on magnets or on bands as narrow as its electrons', whose masses depend strongly on the functional, and whose real carriers often hop as small polarons."}}, "run_times": {"this_property": ["r²SCAN single point with band energies, 5 runs (20 atoms, 140 k-points, spin-polarised): from 26 s (bands at 63 k-points) to 53 s (bands at 320 k-points) on 16 vCPUs (AMD EPYC), summing to 3.3 min.", "BoltzTraP2, band interpolation and Boltzmann transport (20 atoms, 8 bands, 437 irreducible k-points): 5 s on 4 vCPUs (AMD EPYC).", "Together these used 53 vCPU-minutes."]}}